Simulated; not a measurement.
{"formula": "Ac2BiH3", "space_group": "C2/m", "property": "refractive index and optical absorption", "method": {"name": "r²SCAN by independent particles, moved to HSE06's gap, without excitons, local fields, phonons or spin–orbit coupling", "program": "dft", "known_error": "In our tests on 54 crystals with direct gaps over 1.2 eV, it missed the refractive index measured below the gap by 3% on average, while Abbe numbers were about a quarter too high, and absorption near the edge was often only half the measured."}, "notes": ["If p, d or f levels of Bi form a band edge, spin–orbit coupling mixes them, which can brighten a weak or forbidden transition, though not one that parity forbids, and can shrink the spread between polarisations.", "The onsets share the error of HSE06's gap. In our tests on 56 compounds of Tl, Pb or Bi, HSE06 without spin–orbit coupling missed the measured gap by 0.5 eV on average, and was usually too wide.", "Coordinates of k are in the reciprocal axes of the conventional cell.", "The remaining notes are on the crystal's structure and ground state.", "Without spin–orbit coupling, the gap in r²SCAN of a compound of Pb, Bi or Po can be far wider than the real one, as it is in PbTe and Bi₂Te₃.", "With spin–orbit coupling a gap in r²SCAN is usually too narrow, so it needn't be nearer the real one than the gap without."], "caution": "Some of these results are doubtful; see the notes after them.", "structure": {"cell": {"a": 16.683, "b": 4.363, "c": 7.901, "beta": 114.81}, "sites": [["Ac", "4i", 0.0276, 0, 0.2652], ["Ac", "4i", 0.2961, 0, 0.3107], ["Bi", "4i", 0.3681, 0, 0.9513], ["H", "4i", 0.0946, 0, 0.6202], ["H", "4i", 0.193, 0, 0.4776], ["H", "4i", 0.4371, 0, 0.5819]], "relaxed_in": "r²SCAN", "starting_structure": "a calculated one from the Alexandria database"}, "values": {"refractive_index_at_long_wavelengths": 3.24, "electronic_permittivity": 10.5, "refractive_index_at_589_nm": 3.8, "refractive_index_at_589_nm_by_polarisation": {"along b": 3.56, "at 5° from a": 3.65, "nearly perpendicular to the ab plane": 4.23}, "birefringence_at_long_wavelengths": 0.113, "birefringence_at_589_nm": 0.673, "abbe_number": null, "onset_of_direct_absorption_at_1_per_μm_eV": 1.44, "onset_above_band_gap_eV": 0.29, "onset_of_direct_absorption_at_10_per_μm_eV": 1.64, "direct_absorption_at_589_nm_per_μm": 23, "efficiency_of_an_ideal_solar_cell_0.5_μm_thick_by_direct_absorption_percent": 24.7}, "ground_state": {"method": "r²SCAN", "program": "dft", "energy_above_hull_meV_per_atom": 21, "magnetic_order": "none"}, "notes_on_the_results": {"notes": ["Every transition is moved up by 0.15 eV, which makes the least direct gap 1.39 eV, as in HSE06. The band gap in HSE06 is 1.15 eV, and without phonons nothing is absorbed between the two.", "The transition across r²SCAN's least direct gap, at a point near k = (0.54, 0, −0.29), is weak: its Kane energy 2|p|²/m is 0.16 eV, as a mean over polarisations. The first transition at that point whose mean Kane energy is 1 eV or more lies 0.07 eV higher.", "Some polarisation reaches 1 per μm at 1.42 eV, and at 1.52 eV all of them do, a spread of 0.10 eV. The first polarisation lies along b and the last nearly perpendicular to the ab plane, 90° apart.", "Up to 8 eV, the mean ε₂, smoothed by 0.1 eV, has a peak of 11 at 3.2 eV.", "Light of 589 nm lies above the direct gap, so the index there is the real part of a complex one, which we haven't tested and which can change fast with the wavelength. The mean index doesn't rise from 656 nm to 486, where it is 3.96 and 3.48, so it has no Abbe number.", "Sunlight (AM1.5G) offers 42.4 mA/cm² above the band gap of 1.15 eV, of which a film 500 nm thick on a mirror, with no reflection at its front, absorbs 31.6 by direct transitions. With only the radiative loss of a perfect absorber with that gap, a film's efficiency would be 24.7%.", "Spin–orbit coupling, which is left out, narrows the least direct gap by 0.33 eV, and may move the onsets by as much. A solar cell's efficiency could be far from this one."]}, "run_times": {"this_property": ["HSE06 single point with band energies (12 atoms, 72 k-points, bands at 7 k-points): 35 s on 32 vCPUs (Intel Xeon).", "r²SCAN single point with independent-particle optics, 2 runs (12 atoms, 64 k-points): 39 s (1 k-point for the optics, 66 empty bands) and 15 min (98 empty bands, k·p interpolation between the k-points) on 4 vCPUs (Intel Xeon).", "Together these used 83 vCPU-minutes."]}}